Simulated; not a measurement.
{"formula": "MgHfRh2Ga2", "space_group": "P-3m1", "property": "relaxed structure and formation energy", "method": {"name": "r²SCAN", "program": "dft", "known_error": "On alloys and other crystals with few anions or none in our tests, it missed measured formation enthalpies by 0.05 eV per atom and volumes by 1.5% on average. Its competing phases and elements may have used any of our builds. Put on one zero, their energies agreed within 0.13 meV per atom in nine of ten, but about one magnetic run in fifty ended in another state."}, "notes": ["A learned potential took the relaxation's first steps, and DFT finished it. No distortion of lower symmetry was looked for, except any that an order of spins or orbitals brings, so the crystal may be unstable against one.", "The values with spin–orbit coupling rest on a further run, with no atom moved. All the others leave it out.", "The hull is built from a list of measured and predicted phases of these elements, in the same method. Most of those were relaxed by a learned potential and then loosely by DFT, which in a few left the potential's cell as it was.", "In our tests the cohesive energies of 22 transition metals missed by 0.4 eV per atom on average, and a compound carries its elements' errors in proportion.", "The states at the Fermi level are averaged over about 0.1 eV.", "Our list of phases has no other structure of this formula, so none was compared."], "values": {"formation_energy_eV_per_atom": -0.647, "energy_above_hull_meV_per_atom": 101, "cohesive_energy_eV_per_atom": 4.75, "band_gap_eV": 0.0, "states_at_fermi_level_per_eV_per_atom": 0.53, "unenhanced_sommerfeld_coefficient_mJ_per_K2_per_mol_of_atoms": 1.25, "density_g_per_cm3": 9.46, "volume_Å3_per_atom": 16.03, "magnetic_order": "none", "formation_energy_with_spin_orbit_eV_per_atom": -0.646, "band_gap_with_spin_orbit_eV": 0.0, "states_at_fermi_level_with_spin_orbit_per_eV_per_atom": 0.53, "dimensions_of_bonding": 3, "is_polar": false, "nearest_neighbours_Å": {"Rh–Ga": 2.5, "Mg–Ga": 2.89, "Hf–Rh": 2.92}, "neighbours": {"Mg": "6 Ga at 2.89 Å, 6 Rh at 2.89 Å and 2 Hf at 2.96 Å", "Hf": "6 Rh at 2.92 Å, 6 Ga at 2.92 Å and 2 Mg at 2.96 Å", "Rh": "5 Ga (3 at 2.50, 1 at 2.90 and 1 at 3.03 Å), 3 Mg at 2.89 Å and 3 Hf at 2.92 Å", "Ga": "5 Rh (3 at 2.50, 1 at 2.90 and 1 at 3.03 Å), 3 Mg at 2.89 Å and 3 Hf at 2.92 Å"}, "shortest_distances_of_other_pairs_Å": {"Ga–Ga": 3.82, "Rh–Rh": 3.83}, "lowest_mixture_of_other_formulas": [{"formula": "HfRhGa", "space_group": "P-62m", "share_of_atoms": 0.3, "formation_energy_eV_per_atom": -0.873, "structure_is_from": "the Materials Project"}, {"formula": "MgRhGa2", "space_group": "P2_1/c", "share_of_atoms": 0.267, "formation_energy_eV_per_atom": -0.572, "structure_is_by_analogy": true}, {"formula": "Rh2HfGa", "space_group": "I4/mmm", "share_of_atoms": 0.267, "formation_energy_eV_per_atom": -0.979, "structure_is_from": "OQMD"}, {"formula": "Mg3RhGa", "space_group": "Cmcm", "share_of_atoms": 0.167, "formation_energy_eV_per_atom": -0.434, "structure_is_by_analogy": true}], "energy_above_that_mixture_meV_per_atom": 101}, "structure": {"cell": {"a": 4.329, "c": 5.926}, "sites": [["Mg", "1a", 0, 0, 0], ["Hf", "1b", 0, 0, 0.5], ["Rh", "2d", "1/3", "2/3", 0.245], ["Ga", "2d", "1/3", "2/3", 0.7559]], "relaxed_in": "r²SCAN", "before_relaxation": {"source": "a calculated one from the Alexandria database", "space_group": "P-3m1", "cell": {"a": 4.365, "c": 5.962}, "sites": [["Mg", "1a", 0, 0, 0], ["Hf", "1b", 0, 0, 0.5], ["Rh", "2d", "1/3", "2/3", 0.2457], ["Ga", "2d", "1/3", "2/3", 0.7521]]}}, "notes_on_the_results": {"notes": ["The formation energy is relative to hcp Mg, hcp Hf, fcc Rh and α-Ga.", "No lower state came from starting with parallel or opposed spins."]}, "run_times": {"relaxation_and_ground_state": ["The learned potential PET-MAD, first guess at the structure, which DFT may not use (6 atoms): 13 s on 4 vCPUs (AMD EPYC).", "r²SCAN single point, 9 runs: from 7 s (6 atoms, 384 k-points, light settings) to 24 s (12 atoms, 192 k-points, spin-polarised, light settings) on 4 vCPUs (Intel Xeon), summing to 2.2 min.", "r²SCAN single point, 2 runs (12 atoms, 192 k-points, spin-polarised, light settings): 14 to 18 s each on 16 vCPUs (Intel Xeon).", "r²SCAN relaxation (6 atoms, 525 k-points, 5 steps): 17 s on 4 vCPUs (Intel Xeon).", "r²SCAN relaxation (6 atoms, 972 k-points, 5 steps): 10 s on 16 vCPUs (Intel Xeon).", "r²SCAN single point with band energies (6 atoms, 486 k-points, bands at 231 k-points): 17 s on 4 vCPUs (Intel Xeon).", "r²SCAN single point with density of states (6 atoms, 240 k-points, 1,920-point k-mesh for the density of states): 13 s on 4 vCPUs (Intel Xeon).", "r²SCAN+SOC single point with density of states (6 atoms, 240 k-points, 1,920-point k-mesh for the density of states): 19 s on 16 vCPUs (Intel Xeon).", "Together these used 29 vCPU-minutes."]}}